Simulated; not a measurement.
{"formula": "Ca3Au3Sn", "space_group": "C2/m", "property": "relaxed structure and formation energy", "method": {"name": "r²SCAN", "program": "dft", "known_error": "On alloys and other crystals with few anions or none in our tests, it missed measured formation enthalpies by 0.05 eV per atom and volumes by 1.5% on average. Its competing phases and elements may have used any of our builds. Put on one zero, their energies agreed within 0.13 meV per atom in nine of ten, but about one magnetic run in fifty ended in another state."}, "notes": ["A learned potential took the relaxation's first steps, and DFT finished it. No distortion of lower symmetry was looked for, except any that an order of spins or orbitals brings, so the crystal may be unstable against one.", "The values with spin–orbit coupling rest on a further run, with no atom moved. All the others leave it out.", "The hull is built from a list of measured and predicted phases of these elements, in the same method. Most of those were relaxed by a learned potential and then loosely by DFT, which in a few left the potential's cell as it was.", "In our tests the cohesive energies of 22 transition metals missed by 0.4 eV per atom on average, and a compound carries its elements' errors in proportion.", "The states at the Fermi level are averaged over about 0.1 eV.", "A label such as Ca1 counts that element's sites, in the structure's order.", "The formation energy is relative to fcc Ca, fcc Au and grey Sn.", "r²SCAN puts grey tin, the reference for Sn, about 0.1 eV per atom too far below white tin, the metal (against the real difference in Mehl et al., arXiv:2010.07168). So a metal's formation energy can be about 0.1 eV too high for each Sn atom, as our fit to measured intermetallics also finds, with a wide scatter. That changes its energy above the hull only where elemental Sn is a competing phase."], "structure": {"cell": {"a": 11.366, "b": 4.392, "c": 15.009, "beta": 109.11}, "sites": [["Ca", "4i", 0.019, 0, 0.3836], ["Ca", "4i", 0.1105, 0, 0.9236], ["Ca", "4i", 0.2398, 0, 0.2243], ["Au", "4i", 0.3705, 0, 0.4573], ["Au", "4i", 0.3858, 0, 0.9245], ["Au", "4i", 0.486, 0, 0.7746], ["Sn", "4i", 0.2689, 0, 0.61]], "relaxed_in": "r²SCAN", "before_relaxation": {"source": "a calculated one from the Alexandria database", "space_group": "C2/m", "cell": {"a": 11.511, "b": 4.439, "c": 14.984, "beta": 109.15}, "sites": [["Ca", "4i", 0.0183, 0, 0.3827], ["Ca", "4i", 0.1104, 0, 0.924], ["Ca", "4i", 0.239, 0, 0.2238], ["Au", "4i", 0.3722, 0, 0.4555], ["Au", "4i", 0.3838, 0, 0.9245], ["Au", "4i", 0.4884, 0, 0.7742], ["Sn", "4i", 0.2696, 0, 0.6092]]}}, "values": {"formation_energy_eV_per_atom": -0.763, "energy_above_hull_meV_per_atom": 76, "cohesive_energy_eV_per_atom": 3.59, "band_gap_eV": 0.0, "states_at_fermi_level_per_eV_per_atom": 0.47, "unenhanced_sommerfeld_coefficient_mJ_per_K2_per_mol_of_atoms": 1.1, "density_g_per_cm3": 7.79, "volume_Å3_per_atom": 25.29, "magnetic_order": "none", "formation_energy_with_spin_orbit_eV_per_atom": -0.771, "band_gap_with_spin_orbit_eV": 0.0, "states_at_fermi_level_with_spin_orbit_per_eV_per_atom": 0.49, "dimensions_of_bonding": 3, "is_polar": false, "nearest_neighbours_Å": {"Au–Sn": 2.7, "Au–Au": 2.8, "Ca–Au": 3.11}, "neighbours": {"Ca1": "6 Au (4 at 3.18 and 2 at 3.22 Å), 4 Sn (2 at 3.24, 1 at 3.30 and 1 at 3.65 Å) and 4 Ca (1 at 3.66, 2 at 3.96 and 1 at 3.99 Å) [1 more Au at 3.78 Å]", "Ca2": "7 Au (3 at 3.12, 2 at 3.16 and 2 at 3.37 Å) and 6 Ca (1 at 3.87, 2 at 3.89 and 3 at 3.92 Å)", "Ca3": "6 Au at 3.11 to 3.38 Å, 2 Sn at 3.34 Å and 6 Ca at 3.87 to 3.99 Å", "Au1": "3 Sn (2 at 2.70 and 1 at 2.89 Å), 1 Au at 2.80 Å and 5 Ca (4 at 3.18 and 1 at 3.32 Å)", "Au2": "2 Au at 2.83 and 2.84 Å (98° apart) and 7 Ca (3 at 3.12, 2 at 3.16 and 2 at 3.37 Å)", "Au3": "1 Au at 2.84 Å, 1 Sn at 2.86 Å and 7 Ca at 3.11 to 3.38 Å", "Sn": "4 Au (2 at 2.70, 1 at 2.86 and 1 at 2.89 Å) and 6 Ca at 3.24 to 3.65 Å"}, "shortest_distances_of_other_pairs_Å": {"Sn–Sn": 3.87}, "lowest_mixture_of_other_formulas": [{"formula": "CaAu", "space_group": "P2_1/m", "share_of_atoms": 0.571, "formation_energy_eV_per_atom": -0.853, "structure_is_by_analogy": true}, {"formula": "CaAuSn", "space_group": "Pnma", "share_of_atoms": 0.429, "formation_energy_eV_per_atom": -0.802, "structure_is_from": "the Materials Project"}], "energy_above_that_mixture_meV_per_atom": 68}, "notes_on_the_results": {"notes": ["The crystal lies 76 meV per atom above another structure of this formula, one built by analogy with a form of Ca₃Au₃In, in space group Pnma. That structure has a formation energy of −0.839 eV per atom and 24.3 Å³ per atom, and is listed with 28 atoms in its primitive cell. On its own mesh of k-points, that structure's gap is zero in r²SCAN.", "No lower state came from starting with parallel or opposed spins."]}, "run_times": {"relaxation_and_ground_state": ["The learned potential PET-MAD, first guess at the structure, which DFT may not use (14 atoms): 14 s on 4 vCPUs (AMD EPYC).", "r²SCAN single point, 2 runs (14 atoms): 42 s (108 k-points, light settings) and 71 s (36 k-points, spin-polarised) on 4 vCPUs (Intel Xeon).", "r²SCAN single point, 11 runs (14 atoms): from 20 s to 50 s (both of those: 108 k-points, spin-polarised, light settings) on 16 vCPUs (Intel Xeon), summing to 6.1 min.", "r²SCAN relaxation (14 atoms, 120 k-points, 5 steps): 52 s on 16 vCPUs (Intel Xeon).", "r²SCAN single point with band energies (14 atoms, 144 k-points, bands at 215 k-points): 78 s on 16 vCPUs (Intel Xeon).", "r²SCAN single point with density of states (14 atoms, 100 k-points, 800-point k-mesh for the density of states): 42 s on 16 vCPUs (Intel Xeon).", "r²SCAN+SOC single point with density of states (14 atoms, 100 k-points, 800-point k-mesh for the density of states): 2.9 min on 16 vCPUs (Intel Xeon).", "Together these used 3.3 vCPU-hours."]}}